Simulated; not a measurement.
{"formula": "YF3", "space_group": "Pnma", "property": "lattice thermal conductivity", "of": {"temperature_K": 300}, "method": {"name": "the phonons' Boltzmann equation with three-phonon, four-phonon and isotope scattering, and wave-like tunnelling between branches, on forces from r²SCAN", "program": "The DFT code, phono3py 4.13 and FourPhonon 1.3, with our own scripts for the force constants", "known_error": "In our test of r²SCAN near 300 K on 44 crystals that are bonded in three dimensions, it lay typically 13% above single crystals' measured values and 50% above polycrystals', and one in ten was off by a factor of 2."}, "notes": ["The conductivity is a mean over directions, for the perfect lattice as it is at 0 K, whether or not that survives to this temperature.", "The force constants were fitted to the forces in 86 randomly displaced supercells, with Born charges found by perturbation theory with r²SCAN.", "The strongest bonds set the cubic forces' share, which says little of a loosely held atom.", "The carriers' medians are weighted by the heat that each mode carries, and that of the free path needn't be the product of the other two. These medians follow whichever modes still carry the heat, so more scattering can raise them.", "Branches are counted from the lowest at each wavevector.", "The phonons' mesh has 441 wavevectors, and a listed mode's share of the heat is that of all its equivalent wavevectors together. The modes nearest Γ also stand for the longer waves that the mesh misses, so their shares, and those of the lowest frequencies, depend on the mesh.", "Tunnelling between branches is in the conductivity, and is left out of the shares of the heat and of the medians. Tunnelling isn't calculated again for any figure in grains, with one isotope or without four-phonon scattering.", "The grains' walls are taken to scatter every phonon.", "Wavevectors q are in the reciprocal axes of the conventional cell.", "The remaining notes are on the crystal's structure and ground state.", "The gap of a halide in r²SCAN is typically 25 to 35% too narrow, by our tests."], "values": {"conductivity_W_per_m_K": 4.4, "conductivity_by_axis_W_per_m_K": {"a": 5.0, "b": 5.0, "c": 3.2}, "isotopically_pure_conductivity_W_per_m_K": 4.4, "conductivity_in_100_nm_grains_W_per_m_K": 3.6, "lattice_thermal_diffusivity_mm2_per_s": 1.5, "isochoric_heat_capacity_MJ_per_m3_K": 2.96, "heat_carriers": {"median_free_path_nm": 11, "median_speed_km_per_s": 3.3, "median_lifetime_ps": 3.4, "percent_of_heat_capacity_that_carries_half_the_heat": 1.4}, "frequency_below_which_heat_is_carried_cm-1": {"50%": 83, "90%": 228}, "percent_of_heat_by_frequency_cm-1": {"0 to 50": 28, "50 to 100": 32, "100 to 150": 16, "150 to 200": 10, "200 to 250": 7, "250 to 300": 3, "over 300": 4}, "percent_of_heat_by_branch": {"1": 21, "2": 22, "3": 22, "4": 4, "5": 3, "6": 2, "7 to 48": 26}, "modes_that_carry_the_most_heat": [{"branch": 3, "at": "q = (1/7, 0, 0)", "equivalent_wavevectors": 2, "frequency_cm-1": 49, "speed_km_per_s": 6.5, "lifetime_ps": 19, "percent_of_heat": 3.6}, {"branch": 3, "at": "q = (1/7, 1/7, 0)", "equivalent_wavevectors": 4, "frequency_cm-1": 67, "speed_km_per_s": 6.4, "lifetime_ps": 9.6, "percent_of_heat": 3.0}, {"branch": 3, "at": "q = (0, 1/7, 0)", "equivalent_wavevectors": 2, "frequency_cm-1": 47, "speed_km_per_s": 6.7, "lifetime_ps": 16, "percent_of_heat": 2.9}, {"branch": 2, "at": "q = (0, 1/7, 0)", "equivalent_wavevectors": 2, "frequency_cm-1": 24, "speed_km_per_s": 3.5, "lifetime_ps": 46, "percent_of_heat": 2.3}, {"branch": 1, "at": "q = (0, 1/7, 0)", "equivalent_wavevectors": 2, "frequency_cm-1": 24, "speed_km_per_s": 3.5, "lifetime_ps": 46, "percent_of_heat": 2.2}, {"branch": 1, "at": "q = (0, 0, 1/9)", "equivalent_wavevectors": 2, "frequency_cm-1": 29, "speed_km_per_s": 3.4, "lifetime_ps": 33, "percent_of_heat": 2.1}, {"branch": 1, "at": "q = (1/7, 0, 0)", "equivalent_wavevectors": 2, "frequency_cm-1": 26, "speed_km_per_s": 3.5, "lifetime_ps": 36, "percent_of_heat": 2.0}, {"branch": 3, "at": "q = (1/7, 1/7, 1/9)", "equivalent_wavevectors": 8, "frequency_cm-1": 83, "speed_km_per_s": 6.0, "lifetime_ps": 3.7, "percent_of_heat": 1.9}], "heat_capacity_weighted_anharmonic_linewidth_percent_of_frequency": 2.5, "cubic_forces_at_classical_thermal_displacements_percent_of_harmonic": 15, "four_phonon_percent_of_heat_carrying_phonons_scattering": 6, "tunnelling_percent_of_conductivity": 12}, "structure": {"cell": {"a": 6.376, "b": 6.863, "c": 4.377}, "sites": [["Y", "4c", 0.1311, 0.25, 0.062], ["F", "4c", 0.4774, 0.25, 0.9118], ["F", "8d", 0.1653, 0.5632, 0.8796]], "relaxed_in": "r²SCAN", "starting_structure": "a measured one from the Crystallography Open Database"}, "ground_state": {"method": "r²SCAN", "program": "dft", "energy_above_hull_meV_per_atom": 0, "magnetic_order": "none"}, "notes_on_the_results": {"notes": ["The conductivity would be 6% higher without four-phonon scattering, and unchanged in the relaxation-time approximation.", "Our own correction for the longest sound waves, which phono3py's mesh samples poorly, gives 11% of the conductivity.", "A separate calculation of its harmonic spectrum, by frozen waves, found no imaginary mode at its own wavevectors."]}, "run_times": {"this_property": ["Drawing of randomly displaced supercells: 3 s on 4 vCPUs (AMD EPYC).", "r²SCAN single point, 22 runs: from 13 s (48 atoms, 2×2×2 k-mesh) to 19 s (64 atoms, 4 k-points) on 4 vCPUs (AMD EPYC), summing to 5.6 min.", "r²SCAN single point, 68 runs: from 7 s (80 atoms, 4 k-points) to 43 s (80 atoms, 2×2×2 k-mesh) on 16 vCPUs, summing to 17 min.", "r²SCAN DFPT permittivity and Born charges with their ground state (16 atoms, 48 k-points): 70 s on 16 vCPUs (Intel Xeon).", "phono3py and FourPhonon, phonon Boltzmann transport with three-phonon scattering and randomly sampled four-phonon processes, after a fit of force constants to given forces (16 atoms, 441 three-phonon q-points): 3.3 min on 16 vCPUs (AMD EPYC).", "Together these used 6.1 vCPU-hours."]}}